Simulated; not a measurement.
{"formula": "TmCo6Ge6", "space_group": "P6/mmm", "property": "magnetic moments under pressure", "method": {"name": "r²SCAN, from cells of slightly less and more volume with the shape and atoms relaxed, at 0 K", "program": "our DFT code", "known_error": "In our tests of r²SCAN on three strongly magnetic metals, the net moment's fall with pressure was within 12% of the measured one in two of them, but three times too small in YFe₂, and in 29 crystals whose d ln m/d ln V was 1 or more, another meta-GGA found no magnetic order in half, and typically differed by a factor of two in the rest; none of those tests used our PAW files with 4f in the core."}, "notes": ["The remaining notes are on the crystal's structure and ground state.", "Tm is calculated as trivalent, with its 4f electrons held in the core, so their moment and levels are left out. Its PAW file is pslibrary's, regenerated with an added f projector that was set by agreement with VASP.", "r²SCAN puts the magnetic metals Cr, Fe and Co too low in energy beside many of their compounds, so one that has been made can seem unstable, most of all where that element is among its competing phases.", "A non-collinear magnetic order, of which none was calculated, may be lower.", "r²SCAN can give a metal moments that are too large, or that the real one lacks, and can choose the wrong order."], "caution": "Some of these results are doubtful; see the notes after them.", "structure": {"cell": {"a": 5.049, "c": 7.758}, "sites": [["Tm", "1a", 0, 0, 0], ["Co", "6i", 0.5, 0, 0.2505], ["Ge", "2c", "1/3", "2/3", 0], ["Ge", "2d", "1/3", "2/3", 0.5], ["Ge", "2e", 0, 0, 0.3444]], "relaxed_in": "r²SCAN", "starting_structure": "a calculated one from the Materials Project"}, "values": {"log_moment_slope_with_log_volume": 9.89, "hydrostatic_bulk_modulus_GPa": 146}, "ground_state": {"method": "r²SCAN", "program": "our DFT code", "energy_above_hull_meV_per_atom": 62, "magnetic_order_without_4f_moments": "antiferromagnetic"}, "notes_on_the_results": {"notes": ["With 2% less and more volume (steps of 0.02 in ln V), and the shape and atoms relaxed, in the same magnetic order, the pressure changes by +3.03 and −2.80 GPa, which is a bulk modulus of 146 GPa. Each 1% of volume changes a by 0.38% and c by 0.24%.", "The integral of the spin density's size, which is 0.33 μB per atom, changes by −22.90% when squeezed and by +16.66% when stretched, so d ln m/d ln V is 9.89.", "Its elastic constants didn't settle whether the structure is mechanically stable, and these results are for it with its symmetry kept."]}, "run_times": {"this_property": ["Our DFT code, r²SCAN relaxation in a fixed cell, 7 runs (13 atoms, 600 k-points, spin-polarised): from 89 s (2 steps) to 2.3 min (4 steps) on 16 vCPUs (AMD EPYC), summing to 13 min."]}}